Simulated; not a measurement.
{"formula": "CsCoNpS3", "space_group": "Cmcm", "property": "relaxed structure and formation energy", "method": {"name": "r²SCAN+rVV10", "program": "dft", "known_error": "On compounds of Pa to Cm in our tests, with or without rVV10, it missed over 50 measured formation enthalpies by 0.07 to 0.08 eV per atom and 147 volumes by 2.2% on average."}, "notes": ["A learned potential took the relaxation's first steps, and DFT finished it. No distortion of lower symmetry was looked for, except any that an order of spins or orbitals brings, so the crystal may be unstable against one.", "The values with spin–orbit coupling rest on a further run, with no atom moved and the spins started along c. All the others leave it out. With Pa to Cm we haven't tested the coupling's effect on the formation energy against measurement, and it can differ much between functionals and between programs.", "The hull is built from a list of measured and predicted phases of these elements, in the same method. Most of those were relaxed by a learned potential and then loosely by DFT, which in a few left the potential's cell as it was.", "In our tests the cohesive energies of 22 transition metals missed by 0.4 eV per atom on average, and a compound carries its elements' errors in proportion.", "In our tests the cohesive energies of Th to Cm missed by up to 1 eV per atom.", "A label such as S1 counts that element's sites, in the structure's order.", "Our list of phases has no other structure of this formula, so none was compared.", "A partly filled 5f shell has several states in r²SCAN, and a calculation can end in one that is up to 0.1 eV per atom above the lowest, with another gap and another ranking of the magnetic orders.", "The moments on neptunium are the spins alone, without the orbital moment, which opposes the spin and is usually as large or larger. The real moments on neptunium, and their order, may be quite different, or they may vanish.", "Neptunium has no stable isotope, so this crystal is radioactive.", "Its two gaps alone don't show whether spin–orbit coupling has inverted the bands.", "r²SCAN+rVV10 can choose the wrong magnetic order, or give one to a crystal that really has none."], "caution": "Some of these results are doubtful; see the notes after them.", "structure": {"cell": {"a": 3.954, "b": 15.221, "c": 10.348}, "sites": [["Cs", "4c", 0, 0.266, 0.25], ["Co", "4c", 0, 0.5428, 0.25], ["Np", "4a", 0, 0, 0], ["S", "4c", 0, 0.9526, 0.25], ["S", "8f", 0, 0.3836, 0.5592]], "relaxed_in": "r²SCAN+rVV10", "before_relaxation": {"source": "a calculated one from the Alexandria database", "space_group": "Cmcm", "cell": {"a": 3.913, "b": 15.507, "c": 10.255}, "sites": [["Cs", "4c", 0, 0.2608, 0.25], ["Co", "4c", 0, 0.5305, 0.25], ["Np", "4a", 0, 0, 0], ["S", "4c", 0, 0.9513, 0.25], ["S", "8f", 0, 0.3898, 0.5652]]}}, "values": {"formation_energy_eV_per_atom": -1.497, "energy_above_hull_meV_per_atom": 0, "cohesive_energy_eV_per_atom": 4.82, "band_gap_eV": 0.32, "gap_is_direct": true, "least_direct_gap_eV": 0.32, "density_g_per_cm3": 5.6, "volume_Å3_per_atom": 25.95, "magnetic_order": "antiferromagnetic", "kind_of_order_is_decided_in_this_method": false, "net_moment_μB_per_formula_unit": 0.0, "formation_energy_with_spin_orbit_eV_per_atom": -1.487, "band_gap_with_spin_orbit_eV": 0.43, "dimensions_of_bonding": 3, "is_polar": false, "nearest_neighbours_Å": {"Co–S": 2.27, "Np–S": 2.69, "Cs–S": 3.46}, "neighbours": {"Cs": "8 S (2 at 3.46, 4 at 3.60 and 2 at 3.67 Å)", "Co": "4 S (2 at 2.27 and 2 at 2.41 Å) [CoS₄ tetrahedron, angles 106 to 121°]", "Np": "6 S (2 at 2.69 and 4 at 2.72 Å) [NpS₆ octahedron, angles 87 to 93°]", "S1": "2 Co at 2.41 Å (110° apart), 2 Np at 2.69 Å and 2 Cs at 3.46 Å", "S2": "1 Co at 2.27 Å, 2 Np at 2.72 Å and 3 Cs (2 at 3.60 and 1 at 3.67 Å)"}, "shortest_distances_of_other_pairs_Å": {"Co–Np": 3.32, "Cs–Co": 3.93, "Cs–Cs": 3.95, "Co–Co": 3.95, "Np–Np": 3.95}, "lowest_mixture_of_other_formulas": [{"formula": "Cs2Co3S4", "space_group": "Ibam", "share_of_atoms": 0.45, "formation_energy_eV_per_atom": -0.863, "structure_is_from": "the Materials Project"}, {"formula": "Np3S5", "space_group": "Pnma", "share_of_atoms": 0.267, "formation_energy_eV_per_atom": -2.07, "structure_is_from": "the Materials Project"}, {"formula": "CsNpS2", "space_group": "P6_3/mmc", "share_of_atoms": 0.267, "formation_energy_eV_per_atom": -1.926, "structure_is_from": "Alexandria"}, {"formula": "Co", "share_of_atoms": 0.017}], "energy_above_that_mixture_meV_per_atom": -43}, "notes_on_the_results": {"notes": ["Through its 4 S, Co shares edges with 4 Np, and corners with 2 Co (Co–S–Co 110°). Through its 6 S, Np shares edges with 4 Co and 2 Np, and corners with 2 Np (Np–S–Np 149°). That count leaves out Cs.", "The formation energy is relative to bcc Cs, ferromagnetic fcc Co (lower in r²SCAN+rVV10 than its usual form), α-Np and orthorhombic S₈.", "The magnetic order is undecided, since the lowest states are too close to rank with confidence.", "The gap depends on the order: in r²SCAN+rVV10 and on the same k-points, another state, with a net moment of 1.0 μB per formula unit, has a gap that is 0.07 eV narrower.", "Its gap is called direct or indirect in the zone of the magnetic cell, which is twice as large as the crystal's primitive cell and folds its bands. r²SCAN puts the filled 5f levels of neptunium too high and the empty ones too low, so the real gap may be much wider than r²SCAN's."]}, "run_times": {"relaxation_and_ground_state": ["The learned potential PET-OMat, first guess at the structure, which DFT may not use (12 atoms): 8 s on 4 vCPUs (Intel Xeon).", "r²SCAN+rVV10 single point, 8 runs (12 atoms): from 24 s (40 k-points, light settings) to 3.0 min (40 k-points, spin-polarised, light settings) on 4 vCPUs (AMD EPYC), summing to 12 min.", "r²SCAN+rVV10 single point, 17 runs (spin-polarised): from 34 s (12 atoms, 144 k-points, light settings) to 10 min (24 atoms, 60 k-points) on 16 vCPUs (AMD EPYC), summing to 34 min.", "r²SCAN+rVV10 relaxation, 3 runs (spin-polarised): from 2.5 min (12 atoms, 81 k-points, 7 steps) to 6.5 min (24 atoms, 36 k-points, 5 steps) on 16 vCPUs (AMD EPYC), summing to 13 min.", "r²SCAN+rVV10 single point with band energies, 3 runs (24 atoms, spin-polarised): from 4.2 min (20 k-points, bands at 17 k-points) to 7.4 min (60 k-points, bands at 16 k-points) on 16 vCPUs (AMD EPYC), summing to 18 min.", "r²SCAN+rVV10+SOC single point with band energies, 2 runs (24 atoms, 20 k-points): 14 min (bands at 17 k-points) and 70 min (with a search for the band edges over many further k-points) on 16 vCPUs (AMD EPYC).", "Together these used 41 vCPU-hours."]}}